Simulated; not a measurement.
{"subject": "A step of wet etching: the Ti–N bond of Ti(OH)₃–NH₂, attacked in water by HF₂⁻, with 3 further water molecules", "context": "The cluster is a free molecule that stands for one site of the oxidised surface of a nitride of Ti, with no lattice to hold it. A metal starts with at most four neighbours here, fewer than it has in many solids, and so may react far more easily than its film. Its levels include its uptake of water, which is taken to be fast, so they aren't like for like with a nonmetal's. It can take up only the case's own few waters, which it shares with any second metal, so it may still have too few. The etchant is met in buffered and dilute HF. Clusters and etchants are crossed systematically, so this needn't be a workable etch, and one step's rate isn't a film's etch rate.", "cluster_smiles": "[OH][Ti:1]([OH])([OH])[NH2:2]", "etchant_smiles": "[F-:3].F", "numbered_atoms": "1 is the centre, 2 leaves it, and 3 or an atom like it attacks. Protons on N, O, S and halogens are free to move, so the names are of the starting forms.", "total_charge": -1, "method": {"search": "A learned potential (OrbMol-v2), with a correction for the solvent that we fitted to DFT, searched at random for the complexes, intermediates and saddles, with protons passing directly or by way of the other molecules. It kept only paths on which the named etchant breaks the named bond, though a water may bind the centre too, and which leave the cluster's other bonds whole. So an attack by another of the molecules, on another bond or on a capping group may be faster. Most of that search ran on a quicker network that we taught to copy the potential, which then refined the lowest. A second search tried more of the waters on each metal, and other ways of sharing them and their protons, at the minima and saddles of the likelier paths, and a third did so again at those that then seemed to decide the barrier. DFT converged those that seemed clearly lower, and ωB97M-V chose among them. B3LYP-D4 binds each of a metal's ligands about 10 kJ/mol more weakly than ωB97M-V. That, and its liking for H₃O⁺, were then allowed for in choosing those forms, the paths and the side wells. All structures are closed shells, so no path by way of radicals, or of the solid's own electrons and holes, was searched.", "structures_and_vibrations": "B3LYP-D4 in PySCF, in a C-PCM continuum of water with SMD's radii (but at least 2 Å for metals), then converged the lowest candidates, followed each saddle downhill to both its ends by relaxations in short steps, and gave the vibrations, by differences of its forces. Its basis is def2-SVP on H to F, and def2-TZVP on heavier atoms without the main groups' f functions, with diffuse functions on N, chalcogens and halogens. Every structure, vibration and energy here is from DFT or beyond. ", "energies": "Final energies are single points by PySCF, in the def2-TZVPD basis with density fitting, in SMD's continuum of water at 25 °C, with SMD18's radii for Br and I and at least 2 Å for each metal. Elements past Kr have def2's scalar-relativistic core potentials, and there is no other relativity, no spin–orbit coupling and no counterpoise correction. The second continuum is C-PCM, with 1.2 times the van der Waals radii (1.32 Å for H, and at least 2.4 Å for metals) and no surface tensions. The values in a vacuum are on the same structures. There most ions with two or more negative charges don't bind their last electrons, which only the basis holds in. CCSD(T) is a composite estimate of its basis limit in a vacuum, with ωB97M-V's solvation energy added: Hartree–Fock in quadruple zeta, MP2's correlation extrapolated from triple and quadruple zeta (both by PySCF), and Psi4's DLPNO-CCSD(T) less its local MP2 in triple zeta, with its normal cut-offs, but for a tight one on pairs and looser ones on triples. The bases are jun-cc-pV(n+d)Z for H, B to F and Al to Cl, cc-pwCVnZ for the d block, and aug-cc-pwCVnZ less its highest diffuse shell for the heavier p block, with core potentials from Cu on. The d block's outer cores and the heavier p block's d shells are correlated, and other cores are frozen. On 14 small reactions of ours, the local approximation was 0.014 eV (0.6% of their mean size) from canonical CCSD(T) on average, and at most 0.04 eV (3%), and bound every complex a little too weakly.", "charges_and_bond_orders": "Charges, Wiberg's bond orders (both in intrinsic atomic orbitals) and frontier levels are ωB97M-V's in SMD. Atoms are numbered by their lines in that point's own structure, and angles are in degrees.", "free_energies": "A free energy adds to each method's energy the zero-point and thermal terms of a rigid rotor and harmonic oscillator, with Grimme's free-rotor entropy for soft modes, at 1 mol/L. Each state is the lowest arrangement that was found for it, with no symmetry number or entropy of conformers, so values are for one bond. Changes of conformer and of hydrogen bonds, the moves of protons away from an intermediate's centre or within the reactants' and products' complexes, and a metal's uptake of water are all taken to be fast.", "barriers_and_rates": "The barrier is the largest rise in free energy along the path, from the separate reactants, their complex, or any intermediate that is reached before that rise's top. B3LYP-D4, with estimated thermal terms, judges which minima off the path are so reached. But where such a minimum seemed deep enough to raise the barrier, and its way in lay within about 30 kJ/mol of that top, ωB97M-V at 25 °C settles it for all methods. Every method's barrier is along the path that is lowest by ωB97M-V, which needn't be its own lowest. Rates are Eyring's, with no tunnelling or recrossing. The continuum is that of pure water at 25 °C at every temperature, which is a rough stand-in for a hot or concentrated bath, and its own entropy is counted in the energy. Bringing molecules together costs a gas's entropy here, so a barrier from the separate reactants probably grows too fast with temperature, by roughly 15 kJ/mol in 100 K, and these rates give no reliable activation energy."}, "known_errors": "These calculations missed their check against measurements, in every method. On 31 measured rates of molecules in water, ωB97M-V's barriers are 13 kJ/mol (17%) off on average, which is over a hundredfold in rate. It orders 49 of 53 clearly different pairs of molecules' rates rightly, but its differences are about as far off as the measured ones are large. Against 19 etch rates of Si, Ge and their compounds, each taken as one site's barrier, it's 27 kJ/mol (30%) off, and orders only 16 of 21 clear pairs rightly, so it doesn't predict selectivities. Its 22 activation energies are 30 kJ/mol (51%) too low on average. No molecule tested an oxidation, fluoride's attack on Si, or any bond of Si or Ge but Si–O, and nothing tested HfO₂, ZrO₂, a low-k film or any III–V compound but AlN. For metals, ωB97M-V's barriers are 15 kJ/mol (29%) too low on average for eight exchanges on dissolved Al and Ga. Against nine etch rates of metals' oxides they are 44 (54%) too low, and order only 8 of 14 clear pairs rightly. In our own tests, three new searches in place of the one, with an earlier and less thorough way of following them up, moved 102 barriers by 4 kJ/mol (6%) on average, 13 of them by over 10, and by at most 26. Converging and vibrating the structures again in a triple-zeta basis on every atom moved 21 smaller cases' barriers by 1.2 kJ/mol (1.4%) on average, and by at most 4. The forces leave out the grid's response. Adding it, on a finer grid, moved 34 structures' free energies by 0.3 kJ/mol on average (0.4% of a typical barrier), and by at most 3.", "separate_reactants": {"about": "The zero of every level is the cluster alone at 1 mol/L, and the etchant together with its waters at 1 mol/L, each in the continuum. The cluster's form has NH₃(Ti) and O(Ti) in place of the named form's NH₂(Ti) and OH(Ti), since none was found that is clearly lower by ωB97M-V. Its metal has taken up no more water there, so the other levels include any that it then binds. The etchant's waters are arranged as in a further search, for forms with fewer hydrogen bonds, whose softer vibrations lower the free energy. ", "cluster": {"centre": "Ti2", "centre's_charge": 1.43, "centre's_neighbours": [{"atoms": "Ti2–N1", "group": "NH₃, which leaves", "length_ang": 2.144, "bond_order": 0.42, "charge": -0.8, "hydrogen_bonds_accepted": 0}, {"atoms": "Ti2–O3", "group": "OH", "length_ang": 1.855, "bond_order": 0.87, "charge": -0.86, "hydrogen_bonds_accepted": 0, "angle_from_the_leaving_atom": 107}, {"atoms": "Ti2–O4", "group": "O", "length_ang": 1.659, "bond_order": 1.81, "charge": -0.78, "hydrogen_bonds_accepted": 0, "angle_from_the_leaving_atom": 105}, {"atoms": "Ti2–O5", "group": "OH", "length_ang": 1.855, "bond_order": 0.87, "charge": -0.86, "hydrogen_bonds_accepted": 0, "angle_from_the_leaving_atom": 107}], "highest_filled_eV": -11.092, "lowest_empty_eV": 0.663}, "etchant_with_its_waters": {"molecules": "HF₂⁻ + 3 H₂O", "highest_filled_eV": -11.33, "imaginary_modes_counted_as_real_per_cm": ["52i"]}}, "mechanism": "binding first: the metal takes a new group, beside its waters or in place of one, and the bond breaks afterwards", "lowest_path_found": [{"point": "the reactants' complex", "molecules": "TiH₁₀NO₅⁺ + 2 F⁻ + H₂O", "free_energy_at_25_C_kJ_per_mol": {"ωB97M-V": -1.1, "PBE0-D3(BJ)": 6.2, "r²SCAN-D4": -9.7, "LC-ωPBE-D3(BJ)": 4.0, "ωB97M-V in C-PCM": -5.9}, "energy_without_thermal_terms_by_ωB97M-V_kJ_per_mol": -92.3, "centre": "Ti2", "centre's_charge": 1.38, "centre's_neighbours": [{"atoms": "Ti2–N5", "group": "NH₃, which leaves", "length_ang": 2.197, "bond_order": 0.38, "charge": -0.78, "hydrogen_bonds_accepted": 0}, {"atoms": "Ti2–O1", "group": "OH", "length_ang": 1.88, "bond_order": 0.86, "charge": -0.85, "hydrogen_bonds_accepted": 0, "angle_from_the_leaving_atom": 92}, {"atoms": "Ti2–O3", "group": "O", "length_ang": 1.652, "bond_order": 1.92, "charge": -0.7, "hydrogen_bonds_accepted": 0, "angle_from_the_leaving_atom": 98}, {"atoms": "Ti2–O4", "group": "OH₂", "length_ang": 2.13, "bond_order": 0.34, "charge": -0.75, "hydrogen_bonds_accepted": 0, "angle_from_the_leaving_atom": 84}, {"atoms": "Ti2–O9", "group": "OH₂", "length_ang": 2.106, "bond_order": 0.38, "charge": -0.74, "hydrogen_bonds_accepted": 0, "angle_from_the_leaving_atom": 159}, {"atoms": "Ti2–O10", "group": "OH₂", "length_ang": 2.535, "bond_order": 0.13, "charge": -0.82, "hydrogen_bonds_accepted": 0, "angle_from_the_leaving_atom": 79}]}, {"point": "saddle 1", "what": "Between the two ends of its descents, Ti2–F7 forms.", "unstable_mode_per_cm": "77i", "that_mode_mostly_changes": ["Ti2–F7"], "free_energy_at_25_C_kJ_per_mol": {"ωB97M-V": 21.0, "PBE0-D3(BJ)": 20.5, "r²SCAN-D4": 9.3, "LC-ωPBE-D3(BJ)": 22.2, "ωB97M-V in C-PCM": 6.9}, "energy_without_thermal_terms_by_ωB97M-V_kJ_per_mol": -63.6, "centre": "Ti2", "centre's_charge": 1.39, "centre's_neighbours": [{"atoms": "Ti2–N5", "group": "NH₃, which leaves", "length_ang": 2.2, "bond_order": 0.37, "charge": -0.79, "hydrogen_bonds_accepted": 0}, {"atoms": "Ti2–O1", "group": "OH", "length_ang": 1.874, "bond_order": 0.84, "charge": -0.86, "hydrogen_bonds_accepted": 0, "angle_from_the_leaving_atom": 88}, {"atoms": "Ti2–O3", "group": "O", "length_ang": 1.646, "bond_order": 1.92, "charge": -0.7, "hydrogen_bonds_accepted": 0, "angle_from_the_leaving_atom": 99}, {"atoms": "Ti2–O4", "group": "OH₂", "length_ang": 2.099, "bond_order": 0.36, "charge": -0.77, "hydrogen_bonds_accepted": 0, "angle_from_the_leaving_atom": 78}, {"atoms": "Ti2–F7", "group": "F", "length_ang": 2.96, "bond_order": 0.04, "charge": -0.73, "hydrogen_bonds_accepted": 2, "angle_from_the_leaving_atom": 74}, {"atoms": "Ti2–O9", "group": "OH₂", "length_ang": 2.053, "bond_order": 0.44, "charge": -0.75, "hydrogen_bonds_accepted": 0, "angle_from_the_leaving_atom": 158}]}, {"point": "intermediate 1", "what": "an intermediate with the bond whole, and a new group other than water on the metal", "molecules": "TiH₈NO₄F + F⁻ + 2 H₂O", "free_energy_at_25_C_kJ_per_mol": {"ωB97M-V": -32.7, "PBE0-D3(BJ)": -21.3, "r²SCAN-D4": -38.3, "LC-ωPBE-D3(BJ)": -24.5, "ωB97M-V in C-PCM": -42.5}, "energy_without_thermal_terms_by_ωB97M-V_kJ_per_mol": -123.1, "centre": "Ti2", "centre's_charge": 1.41, "centre's_neighbours": [{"atoms": "Ti2–N5", "group": "NH₃, which leaves", "length_ang": 2.238, "bond_order": 0.33, "charge": -0.79, "hydrogen_bonds_accepted": 0}, {"atoms": "Ti2–O1", "group": "O", "length_ang": 1.657, "bond_order": 1.88, "charge": -0.73, "hydrogen_bonds_accepted": 0, "angle_from_the_leaving_atom": 98}, {"atoms": "Ti2–O3", "group": "OH", "length_ang": 1.948, "bond_order": 0.65, "charge": -0.83, "hydrogen_bonds_accepted": 2, "angle_from_the_leaving_atom": 157}, {"atoms": "Ti2–O4", "group": "OH₂", "length_ang": 2.516, "bond_order": 0.13, "charge": -0.81, "hydrogen_bonds_accepted": 0, "angle_from_the_leaving_atom": 77}, {"atoms": "Ti2–F6", "group": "F", "length_ang": 1.875, "bond_order": 0.63, "charge": -0.6, "hydrogen_bonds_accepted": 0, "angle_from_the_leaving_atom": 86}, {"atoms": "Ti2–O8", "group": "OH₂", "length_ang": 2.156, "bond_order": 0.32, "charge": -0.75, "hydrogen_bonds_accepted": 0, "angle_from_the_leaving_atom": 79}]}, {"point": "saddle 2", "what": "Between the two ends of its descents, Ti2–F6 forms.", "unstable_mode_per_cm": "80i", "that_mode_mostly_changes": ["Ti2–F6"], "free_energy_at_25_C_kJ_per_mol": {"ωB97M-V": -17.1, "PBE0-D3(BJ)": -9.6, "r²SCAN-D4": -24.4, "LC-ωPBE-D3(BJ)": -10.6, "ωB97M-V in C-PCM": -20.8}, "energy_without_thermal_terms_by_ωB97M-V_kJ_per_mol": -103.7, "centre": "Ti2", "centre's_charge": 1.41, "centre's_neighbours": [{"atoms": "Ti2–N5", "group": "NH₃, which leaves", "length_ang": 2.187, "bond_order": 0.37, "charge": -0.8, "hydrogen_bonds_accepted": 0}, {"atoms": "Ti2–O3", "group": "O", "length_ang": 1.65, "bond_order": 1.9, "charge": -0.72, "hydrogen_bonds_accepted": 0, "angle_from_the_leaving_atom": 102}, {"atoms": "Ti2–F6", "group": "F", "length_ang": 2.946, "bond_order": 0.05, "charge": -0.69, "hydrogen_bonds_accepted": 3, "angle_from_the_leaving_atom": 66}, {"atoms": "Ti2–F7", "group": "F", "length_ang": 1.898, "bond_order": 0.57, "charge": -0.6, "hydrogen_bonds_accepted": 1, "angle_from_the_leaving_atom": 149}, {"atoms": "Ti2–O8", "group": "OH", "length_ang": 1.895, "bond_order": 0.78, "charge": -0.84, "hydrogen_bonds_accepted": 1, "angle_from_the_leaving_atom": 89}, {"atoms": "Ti2–O9", "group": "OH₂", "length_ang": 2.184, "bond_order": 0.29, "charge": -0.74, "hydrogen_bonds_accepted": 0, "angle_from_the_leaving_atom": 78}]}, {"point": "intermediate 2", "what": "an intermediate with the bond whole, and a new group other than water on the metal", "molecules": "TiH₄NO₂F₂⁻ + 4 H₂O", "free_energy_at_25_C_kJ_per_mol": {"ωB97M-V": -55.5, "PBE0-D3(BJ)": -51.8, "r²SCAN-D4": -62.7, "LC-ωPBE-D3(BJ)": -46.2, "ωB97M-V in C-PCM": -64.5}, "energy_without_thermal_terms_by_ωB97M-V_kJ_per_mol": -146.9, "centre": "Ti2", "centre's_charge": 1.44, "centre's_neighbours": [{"atoms": "Ti2–N5", "group": "NH₃, which leaves", "length_ang": 2.209, "bond_order": 0.36, "charge": -0.79, "hydrogen_bonds_accepted": 0}, {"atoms": "Ti2–O1", "group": "O", "length_ang": 1.66, "bond_order": 1.83, "charge": -0.76, "hydrogen_bonds_accepted": 0, "angle_from_the_leaving_atom": 100}, {"atoms": "Ti2–O4", "group": "OH", "length_ang": 1.928, "bond_order": 0.67, "charge": -0.88, "hydrogen_bonds_accepted": 1, "angle_from_the_leaving_atom": 85}, {"atoms": "Ti2–F6", "group": "F", "length_ang": 1.916, "bond_order": 0.54, "charge": -0.61, "hydrogen_bonds_accepted": 1, "angle_from_the_leaving_atom": 152}, {"atoms": "Ti2–F7", "group": "F", "length_ang": 1.926, "bond_order": 0.51, "charge": -0.61, "hydrogen_bonds_accepted": 1, "angle_from_the_leaving_atom": 80}]}, {"point": "saddle 3", "what": "Between the two ends of its descents, Ti2–N5 breaks.", "unstable_mode_per_cm": "98i", "that_mode_mostly_changes": ["Ti2–N5"], "free_energy_at_25_C_kJ_per_mol": {"ωB97M-V": -29.4, "PBE0-D3(BJ)": -24.3, "r²SCAN-D4": -40.5, "LC-ωPBE-D3(BJ)": -19.4, "ωB97M-V in C-PCM": -48.5}, "energy_without_thermal_terms_by_ωB97M-V_kJ_per_mol": -110.8, "centre": "Ti2", "centre's_charge": 1.45, "centre's_neighbours": [{"atoms": "Ti2–N5", "group": "NH₃, which leaves", "length_ang": 3.104, "bond_order": 0.05, "charge": -0.86, "hydrogen_bonds_accepted": 1}, {"atoms": "Ti2–O1", "group": "OH", "length_ang": 1.917, "bond_order": 0.7, "charge": -0.86, "hydrogen_bonds_accepted": 1, "angle_from_the_leaving_atom": 66}, {"atoms": "Ti2–O3", "group": "OH₂", "length_ang": 2.189, "bond_order": 0.28, "charge": -0.74, "hydrogen_bonds_accepted": 0, "angle_from_the_leaving_atom": 79}, {"atoms": "Ti2–O4", "group": "O", "length_ang": 1.677, "bond_order": 1.7, "charge": -0.76, "hydrogen_bonds_accepted": 1, "angle_from_the_leaving_atom": 171}, {"atoms": "Ti2–F6", "group": "F", "length_ang": 1.885, "bond_order": 0.61, "charge": -0.61, "hydrogen_bonds_accepted": 0, "angle_from_the_leaving_atom": 82}, {"atoms": "Ti2–F7", "group": "F", "length_ang": 1.895, "bond_order": 0.57, "charge": -0.63, "hydrogen_bonds_accepted": 0, "angle_from_the_leaving_atom": 77}]}, {"point": "the products' complex", "molecules": "TiH₂O₃F₂²⁻ + NH₄⁺ + 3 H₂O", "free_energy_at_25_C_kJ_per_mol": {"ωB97M-V": -43.3, "PBE0-D3(BJ)": -40.8, "r²SCAN-D4": -55.8, "LC-ωPBE-D3(BJ)": -33.6, "ωB97M-V in C-PCM": -47.5}, "energy_without_thermal_terms_by_ωB97M-V_kJ_per_mol": -135.2, "centre": "Ti2", "centre's_charge": 1.45, "centre's_neighbours": [{"atoms": "Ti2–N5", "group": "NH₄, which leaves", "length_ang": 3.73, "bond_order": 0, "charge": -0.63, "hydrogen_bonds_accepted": 0}, {"atoms": "Ti2–O1", "group": "O", "length_ang": 1.672, "bond_order": 1.77, "charge": -0.81, "hydrogen_bonds_accepted": 0}, {"atoms": "Ti2–O3", "group": "OH", "length_ang": 1.982, "bond_order": 0.57, "charge": -0.92, "hydrogen_bonds_accepted": 1}, {"atoms": "Ti2–O4", "group": "OH", "length_ang": 1.964, "bond_order": 0.6, "charge": -0.91, "hydrogen_bonds_accepted": 1}, {"atoms": "Ti2–F6", "group": "F", "length_ang": 1.942, "bond_order": 0.49, "charge": -0.62, "hydrogen_bonds_accepted": 1}, {"atoms": "Ti2–F7", "group": "F", "length_ang": 1.956, "bond_order": 0.47, "charge": -0.63, "hydrogen_bonds_accepted": 1}]}], "barrier": {"at_25_C_kJ_per_mol": {"ωB97M-V": 26.0, "PBE0-D3(BJ)": 27.5, "r²SCAN-D4": 22.3, "LC-ωPBE-D3(BJ)": 26.8, "ωB97M-V in C-PCM": 21.7}, "range_over_the_methods_kJ_per_mol": 5.8, "that_range_as_percent_of_ωB97M-V's_barrier": 22, "by_ωB97M-V_it_runs": "from intermediate 2 to saddle 3", "its_parts_by_ωB97M-V_kJ_per_mol": {"energy_in_a_vacuum": 33.7, "the_continuum": 2.4, "zero_point_energy": -7.7, "thermal_enthalpy": 1.1, "minus_T_times_entropy": -3.5}, "the_same_rise_by_the_structures'_B3LYP-D4_kJ_per_mol": 27.2}, "rates": [{"celsius": 25, "barrier_by_ωB97M-V_kJ_per_mol": 26.0, "log10_of_the_rate_per_second_with_1_mol_per_L_of_etchant": {"ωB97M-V": 8.2, "PBE0-D3(BJ)": 8.0, "r²SCAN-D4": 8.9, "LC-ωPBE-D3(BJ)": 8.1, "ωB97M-V in C-PCM": 9.0}}, {"celsius": 80, "barrier_by_ωB97M-V_kJ_per_mol": 34.2, "log10_of_the_rate_per_second_with_1_mol_per_L_of_etchant": {"ωB97M-V": 7.8, "PBE0-D3(BJ)": 7.9, "r²SCAN-D4": 9.5, "LC-ωPBE-D3(BJ)": 7.6, "ωB97M-V in C-PCM": 9.6}}], "other_minima": [{"point": "intermediate 3", "what": "an intermediate with the bond whole, and a new group other than water on the metal", "molecules": "TiH₈NO₄F₂⁻ + 2 H₂O", "free_energy_at_25_C_kJ_per_mol": {"ωB97M-V": 9.4, "PBE0-D3(BJ)": 19.1, "r²SCAN-D4": 3.7, "LC-ωPBE-D3(BJ)": 18.4, "ωB97M-V in C-PCM": 6.2}, "energy_without_thermal_terms_by_ωB97M-V_kJ_per_mol": -58.7, "centre": "Ti2", "centre's_charge": 1.37, "centre's_neighbours": [{"atoms": "Ti2–N5", "group": "NH₃, which leaves", "length_ang": 2.254, "bond_order": 0.33, "charge": -0.8, "hydrogen_bonds_accepted": 0}, {"atoms": "Ti2–O1", "group": "OH₂", "length_ang": 2.259, "bond_order": 0.25, "charge": -0.73, "hydrogen_bonds_accepted": 0, "angle_from_the_leaving_atom": 79}, {"atoms": "Ti2–O3", "group": "O", "length_ang": 1.659, "bond_order": 1.86, "charge": -0.75, "hydrogen_bonds_accepted": 0, "angle_from_the_leaving_atom": 98}, {"atoms": "Ti2–O4", "group": "OH", "length_ang": 1.91, "bond_order": 0.76, "charge": -0.9, "hydrogen_bonds_accepted": 0, "angle_from_the_leaving_atom": 152}, {"atoms": "Ti2–F7", "group": "FH", "length_ang": 2.512, "bond_order": 0.11, "charge": -0.59, "hydrogen_bonds_accepted": 0, "angle_from_the_leaving_atom": 75}, {"atoms": "Ti2–O9", "group": "OH", "length_ang": 1.919, "bond_order": 0.71, "charge": -0.85, "hydrogen_bonds_accepted": 1, "angle_from_the_leaving_atom": 89}]}], "ways_into_side_wells": [{"from": "the reactants' complex", "to": "intermediate 3", "point": "saddle 4", "what": "Between the two ends of its descents, Ti2–F7 forms.", "unstable_mode_per_cm": "49i", "that_mode_mostly_changes": ["Ti2–F7"], "free_energy_at_25_C_kJ_per_mol": {"ωB97M-V": 19.6, "PBE0-D3(BJ)": 23.3, "r²SCAN-D4": 11.5, "LC-ωPBE-D3(BJ)": 26.2, "ωB97M-V in C-PCM": 13.7}, "energy_without_thermal_terms_by_ωB97M-V_kJ_per_mol": -58.0, "centre": "Ti2", "centre's_charge": 1.37, "centre's_neighbours": [{"atoms": "Ti2–N5", "group": "NH₃, which leaves", "length_ang": 2.217, "bond_order": 0.34, "charge": -0.8, "hydrogen_bonds_accepted": 0}, {"atoms": "Ti2–O3", "group": "O", "length_ang": 1.659, "bond_order": 1.85, "charge": -0.76, "hydrogen_bonds_accepted": 0, "angle_from_the_leaving_atom": 100}, {"atoms": "Ti2–O4", "group": "OH", "length_ang": 1.926, "bond_order": 0.69, "charge": -0.86, "hydrogen_bonds_accepted": 1, "angle_from_the_leaving_atom": 148}, {"atoms": "Ti2–F7", "group": "FH", "length_ang": 3.171, "bond_order": 0, "charge": -0.61, "hydrogen_bonds_accepted": 1, "angle_from_the_leaving_atom": 62}, {"atoms": "Ti2–O9", "group": "OH", "length_ang": 1.887, "bond_order": 0.81, "charge": -0.88, "hydrogen_bonds_accepted": 0, "angle_from_the_leaving_atom": 87}, {"atoms": "Ti2–O10", "group": "OH₂", "length_ang": 2.167, "bond_order": 0.3, "charge": -0.73, "hydrogen_bonds_accepted": 0, "angle_from_the_leaving_atom": 79}]}], "net_reaction": {"about": "That bond's reaction with the neutral reagent, between separate molecules in the continuum with no explicit water, each at 1 mol/L but for water, which is pure. The form of [NH2][Ti]([OH])([OH])[OH] that is used has NH₃(Ti) and O(Ti) in place of the named form's NH₂(Ti) and OH(Ti), since none was found that is clearly lower by ωB97M-V. Against eight measured equilibria, ωB97M-V's net reactions are 28 kJ/mol (109%) too favourable for the four in which HF replaces a borate's OH, and 6 (47%) off on average for the rest. Against the NBS tables (Wagman et al., J. Phys. Chem. Ref. Data 11, Suppl. 2, 1982), ωB97M-V in SMD hydrates a lone HF 14 kJ/mol (43%) too weakly, and a water 4 kJ/mol (16%) too strongly, which by itself makes the side with HF too high.", "smiles": "F + [NH2][Ti]([OH])([OH])[OH] >> N + [OH][Ti]([OH])([OH])[F]", "free_energy_at_25_C_kJ_per_mol": {"ωB97M-V": -63.4, "PBE0-D3(BJ)": -61.6, "r²SCAN-D4": -68.9, "LC-ωPBE-D3(BJ)": -60.3, "CCSD(T)": -25.2, "ωB97M-V in C-PCM": -71.4}, "energy_without_thermal_terms_by_ωB97M-V_kJ_per_mol": -48.6}, "other_saddles_or_held_points": {"about": "These are the structures' own B3LYP-D4 energies, with no thermal terms, above the reactants' complex. None is on the paths above.", "list": [{"between": ["intermediate 3", "intermediate 1"], "is_a_saddle": true, "energy_kJ_per_mol": 45.3, "changing_bonds_ang": ["Ti–F 2.30", "F–H 1.23", "O–H 1.40", "O–H 1.08", "O–H 1.13"]}]}, "starts_in_the_search": 9850, "series": ["M(OH)₃–NH₂, in which what changes is the element M", "Ti(OH)₃–NH₂ with each etchant"], "structures_ang": {"the separate cluster": ["N -1.482 -0.209 -0.173", "Ti 0.595 0.201 0.164", "O 1.328 -1.331 0.908", "O 0.614 1.493 1.204", "O 1.339 0.599 -1.489", "H -1.970 0.594 -0.584", "H -1.625 -1.001 -0.810", "H 1.581 -1.404 1.841", "H -1.974 -0.436 0.698", "H 1.593 1.494 -1.760"], "the reactants' complex": ["O -1.385 -2.331 -0.453", "Ti -1.402 -0.484 -0.096", "O -3.002 -0.094 -0.236", "O -0.704 1.450 0.458", "N -1.368 -0.844 2.071", "F 1.686 -0.508 -2.263", "F 1.644 1.504 1.181", "O 2.727 1.770 -1.270", "O -0.694 0.017 -2.014", "O 1.065 -0.922 0.286", "H -0.527 -2.776 -0.374", "H -0.859 0.928 -2.303", "H -1.278 1.979 1.030", "H -1.981 -1.620 2.335", "H -0.425 -1.089 2.385", "H 1.428 -0.885 -0.633", "H 2.363 1.726 -0.354", "H 2.386 0.947 -1.694", "H 0.267 1.545 0.802", "H 0.313 -0.182 -2.185", "H -1.663 -0.031 2.618", "H 1.410 -0.098 0.709"], "saddle 1": ["O 0.054 -2.597 -0.462", "Ti -0.703 -1.029 0.233", "O -2.339 -1.178 0.348", "O -0.119 0.758 1.166", "N -0.147 -1.743 2.238", "F -1.862 1.964 -2.016", "F 2.096 -0.156 0.636", "O 2.103 0.429 -1.845", "O -0.527 -0.028 -1.550", "O -0.953 3.045 0.101", "H -0.511 -3.349 -0.694", "H -1.105 0.814 -1.759", "H -0.384 1.632 0.753", "H -0.403 -2.722 2.386", "H 0.867 -1.676 2.361", "H -1.326 2.696 -0.768", "H 2.202 0.177 -0.875", "H 2.560 -0.265 -2.343", "H 0.881 0.619 1.040", "H 0.417 0.174 -1.795", "H -0.575 -1.200 2.992", "H -0.227 3.637 -0.147"], "intermediate 1": ["O 0.396 2.123 -1.985", "Ti 0.311 1.239 -0.586", "O 1.403 -0.327 -0.966", "O -0.148 -0.062 1.519", "N -1.250 2.469 0.443", "F 1.529 2.103 0.548", "F -1.952 -1.663 0.488", "O -1.477 0.163 -1.129", "O 2.446 -1.216 1.355", "O 0.119 -2.813 -0.777", "H -1.437 -0.206 -2.025", "H 2.194 -0.948 0.432", "H -0.823 -0.746 1.278", "H -2.087 2.613 -0.127", "H -0.896 3.395 0.696", "H 0.617 -1.972 -0.893", "H 0.686 -0.554 1.666", "H -1.737 -0.609 -0.506", "H 1.905 -0.305 -1.794", "H 2.437 -2.185 1.343", "H -1.550 2.018 1.311", "H -0.686 -2.517 -0.290"], "saddle 2": ["O -2.231 0.060 2.166", "Ti 0.791 1.294 -0.025", "O 1.394 2.727 -0.577", "O -0.194 -2.094 -1.875", "N -1.142 1.211 -1.046", "F -0.692 -1.207 0.447", "F 2.255 0.377 0.763", "O -0.110 1.742 1.581", "O 1.271 0.095 -1.786", "O 1.348 -1.976 1.909", "H -1.790 -0.560 1.536", "H 0.521 -1.776 1.400", "H 0.299 -2.926 -1.820", "H -1.567 0.323 -0.760", "H -1.096 1.223 -2.067", "H -0.447 -1.862 -0.929", "H -1.594 0.808 2.127", "H -0.163 2.679 1.823", "H 2.218 -0.101 -1.865", "H 0.794 -0.782 -1.904", "H -1.772 1.962 -0.757", "H 1.909 -1.217 1.659"], "intermediate 2": ["O 0.344 3.466 0.649", "Ti 0.442 1.827 0.406", "O 2.329 -1.461 0.497", "O 0.613 1.500 -1.486", "N -1.695 1.370 0.080", "F 2.265 1.292 0.654", "F 0.039 0.963 2.079", "O -0.121 -1.732 1.857", "O -1.520 -1.654 -0.554", "O 0.807 -1.172 -1.868", "H 2.429 -0.489 0.582", "H 0.081 2.014 -2.111", "H -2.003 -2.412 -0.913", "H -2.102 1.878 -0.709", "H -1.806 0.368 -0.122", "H 1.416 -1.376 -1.122", "H 0.732 -0.182 -1.829", "H -0.109 -0.768 2.048", "H 1.522 -1.656 1.028", "H -0.709 -1.554 -1.122", "H -2.267 1.578 0.902", "H -0.687 -1.801 1.054"], "saddle 3": ["O -1.036 0.001 1.006", "Ti -0.134 -1.488 0.203", "O 0.187 -0.097 -1.456", "O 1.431 -1.459 0.806", "N -3.036 -1.069 -0.816", "F -0.991 -2.780 1.275", "F -0.233 -2.656 -1.286", "O 1.620 2.006 -0.704", "O 3.430 0.303 0.498", "O -0.200 2.505 1.294", "H -1.913 -0.044 0.568", "H 0.726 0.721 -1.230", "H 3.727 0.572 1.380", "H -3.936 -0.620 -0.632", "H -3.201 -2.076 -0.748", "H -0.534 1.563 1.236", "H 1.035 2.298 0.037", "H 2.346 1.504 -0.260", "H 0.178 2.586 2.182", "H 2.723 -0.380 0.659", "H -2.815 -0.877 -1.796", "H 0.624 -0.514 -2.216"], "the products' complex": ["O 3.401 -0.054 1.389", "Ti 1.815 0.027 0.866", "O 1.913 0.375 -1.083", "O 1.199 1.885 1.028", "N -0.700 0.425 -1.860", "F 0.703 -0.289 2.426", "F 1.342 -1.808 0.382", "O -1.120 -2.109 -0.533", "O -1.458 1.929 0.449", "O -1.887 -0.564 1.702", "H -1.047 -0.529 -1.665", "H 2.407 -0.301 -1.571", "H 1.670 2.515 0.463", "H -0.929 0.706 -2.817", "H 0.349 0.427 -1.690", "H -0.975 -0.496 2.065", "H -1.362 -3.034 -0.688", "H -0.181 -2.119 -0.219", "H -0.490 1.986 0.679", "H -1.749 1.111 0.912", "H -1.125 1.076 -1.165", "H -1.777 -1.161 0.931"], "intermediate 3": ["O -0.321 -1.616 -1.154", "Ti -1.063 -0.283 0.511", "O -2.666 -0.571 0.196", "O -0.485 -1.695 1.660", "N -0.693 1.226 -1.123", "F 2.274 -1.123 -1.035", "F 1.400 0.195 0.632", "O 1.787 0.676 -2.991", "O -1.093 1.159 1.777", "O 0.289 0.811 4.079", "H -0.669 -1.419 -2.037", "H 0.665 -1.583 -1.240", "H -1.110 -2.418 1.815", "H 0.123 1.044 -1.720", "H -1.500 1.301 -1.747", "H 0.423 -0.146 4.136", "H 2.035 -0.025 -2.347", "H 1.458 0.194 -3.764", "H 1.866 -0.408 -0.117", "H -1.942 1.592 1.946", "H -0.557 2.153 -0.713", "H -0.222 0.935 3.236"], "saddle 4": ["O 0.806 -1.802 -1.956", "Ti -1.398 0.558 0.662", "O -3.035 0.822 0.600", "O -1.079 -1.322 0.934", "N -0.653 2.496 -0.114", "F 2.689 -1.087 -0.278", "F 1.738 0.922 0.374", "O 1.292 -2.482 1.626", "O -0.790 1.107 2.362", "O -0.992 0.052 -1.406", "H 1.579 -1.574 -1.374", "H 1.138 -1.738 -2.864", "H -1.631 -1.959 0.456", "H -0.994 2.778 -1.037", "H -0.861 3.264 0.529", "H -0.972 0.707 -2.119", "H 0.411 -2.084 1.410", "H 1.890 -2.056 0.977", "H 2.182 0.024 0.078", "H -1.380 1.606 2.945", "H 0.367 2.416 -0.173", "H -0.307 -0.648 -1.633"]}, "run_times": ["search by a learned potential (OrbMol-v2) plus a model of solvation, 7 runs (10 to 22 atoms): 38 to 2,459 s each on 16 vCPUs (AMD EPYC, Intel Xeon).", "convergence of saddles, with the descents to their ends, by B3LYP-D4 in C-PCM water, in PySCF, 7 runs (22 atoms): 352 to 501 s each on 8 vCPUs (AMD EPYC, Intel Xeon).", "relaxation of the lowest candidates by B3LYP-D4 in C-PCM water, in PySCF, 8 runs (22 atoms): 42 to 419 s each on 8 vCPUs (AMD EPYC, Intel Xeon).", "vibrations by B3LYP-D4 in C-PCM water, in PySCF, 12 runs (22 atoms): 445 to 726 s each on 16 vCPUs (AMD EPYC, Intel Xeon).", "def2-TZVPD single points in PySCF, in four functionals in SMD water, and in ωB97M-V also in C-PCM and a vacuum, 21 runs (2 to 22 atoms): 11 to 1,080 s each on 4 vCPUs (AMD EPYC, Intel Xeon).", "search by a learned potential (OrbMol-v2) plus a model of solvation, 4 runs (2 to 10 atoms): 11 to 238 s each on 4 vCPUs (AMD EPYC).", "relaxation of the lowest candidates by B3LYP-D4 in C-PCM water, in PySCF, 8 runs (2 to 12 atoms): 12 to 130 s each on 4 vCPUs (AMD EPYC, Intel Xeon).", "vibrations by B3LYP-D4 in C-PCM water, in PySCF, 7 runs (2 to 12 atoms): 7 to 189 s each on 4 vCPUs (AMD EPYC, Intel Xeon)."]}